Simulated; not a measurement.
{"material": "amorphous Ga₄₀In₃₂Zn₂₈ oxide", "nominal_atomic_percent": {"Ga": 16.95, "In": 13.56, "O": 57.63, "Zn": 11.86}, "how_its_cells_were_made": "The learned potential PET-MAD-S 1.6 cooled 6 melts of about 98 atoms (starting temperature 3100 to 3700 K) at 69 to 81 K/ps, with its pressure corrected to DFT's, to 45% of their starting temperature, and then to 300 K in a few ps. VASP, in r²SCAN+rVV10 without spin, then relaxed each glass's atoms and volume at 0 K. Springs kept the hot anions from pairing. So fast a quench leaves more disorder than a real glass has, and the composition may really crystallise or unmix.", "cells": 6, "density": {"method": "The volume that VASP's r²SCAN+rVV10 gave after the learned potential's quench.", "known_error": "It was 4% from the measured density (root mean square) in 45 oxide glasses and dense films.", "g_per_cm3": 5.83}, "thermal_conductivity": {"method": "Calculated by the harmonic theory of Allen and Feldman, in r²SCAN+rVV10 without spin, by our plane-wave PAW DFT code. That relaxed each cell's atoms again at its volume, to 0.003 eV/Å, and found its force constants by perturbation theory, at 500 eV and Γ. They were interpolated to 4×4×4 wavevectors, with the long-ranged forces of the Born charges. A mode's diffusivity sums its couplings to the others by the heat flux, and we gave that sum's delta function a Gaussian's standard deviation of 0.96 to 1 meV, which is four spacings of the lower half of the modes. The modes have Bose–Einstein statistics, and the structure is frozen at every temperature. Anharmonicity, the long free paths of sound waves, any electrons' heat and a film's interfaces are left out.", "known_error": "It usually reads low, and it failed its check on films. For about 55 bulk oxide glasses at room temperature, it gave a median 0.8 of the measured value, and 0.65 to 1.1 for eight in ten. About a quarter of those were measured as diffusivities, which we multiplied by our own heat capacities. For 19 oxide and nitride films the median was 0.8 too, but that range was 0.5 to 1.6, and it predicted the changes between one laboratory's films no better than assuming none. In–Zn and In–Ga–Zn oxides read 0.45 to 0.75, and no oxide of Hf or Zr could be checked. Other temperatures are nearly unchecked, and the cold values can be much lower still, as Si₃N₄'s was at 100 K.", "numerical_tests": "In tests on three to fourteen oxide cells each, other k-points, a higher cutoff or HSE06 moved the value at 300 K by under 2%. Twice the atoms moved Al₂O₃'s by 2%, and SiO₂'s by −1 ± 8%. VASP's force constants, with our own sum, agreed within 3% in two cells.", "cautions": ["Some of these results are doubtful; see the notes after them."], "at_300_k_w_per_m_k": 0.752, "its_standard_error_over_the_cells": 0.01, "by_cell_at_300_k_w_per_m_k": {"1": 0.796, "2": 0.736, "3": 0.718, "4": 0.77, "5": 0.721, "6": 0.772}, "thermal_diffusivity_at_300_k_mm2_per_s": 0.296, "by_temperature_w_per_m_k": {"100 K": 0.442, "150 K": 0.57, "200 K": 0.655, "250 K": 0.712, "300 K": 0.752, "400 K": 0.8, "500 K": 0.827, "600 K": 0.842}, "notes_on_the_results": {"cautions": ["In cell 5, some interpolated modes away from Γ are imaginary, and are left out."]}}, "minimum_thermal_conductivity": {"method": "Cahill and Pohl's formula, for comparison, with the speeds of sound from Voigt's averages of VASP's r²SCAN+rVV10 elastic constants. For those a learned potential proposed how the ions follow a strain.", "known_error": "For about 75 oxides and nitrides, the value at 300 K was a median 1.0 times the measured one, and 0.7 to 1.6 for eight in ten. Such cells' Young's moduli average about a fifth under the measured ones, so the speeds are probably a tenth low.", "longitudinal_and_transverse_speeds_km_per_s": [5.12, 2.61], "at_300_k_w_per_m_k": 0.94, "at_high_temperature_w_per_m_k": 1.1}, "thermodynamics": {"method": "Our harmonic sums over the same r²SCAN+rVV10 modes of our DFT code, at constant volume.", "known_error": "They weren't checked against measurements. They leave out anharmonicity, expansion, the glass transition and the configurational entropy.", "heat_capacity_j_per_g_k": {"100 K": 0.198, "150 K": 0.285, "200 K": 0.352, "250 K": 0.401, "300 K": 0.436, "400 K": 0.482, "500 K": 0.507, "600 K": 0.523}, "vibrational_entropy_at_300_k_j_per_k_and_mole_of_atoms": 21.7, "zero_point_energy_mev_per_atom": 63.8}, "vibrations": {"method": "Our sums over the same harmonic r²SCAN+rVV10 modes and Allen–Feldman diffusivities of our DFT code, with the cells pooled. A participation ratio is 1 where all atoms share a mode's energy equally.", "known_error": "They weren't checked against measurements. In four cells of various glasses, VASP's wavenumbers agreed within about 5 cm⁻¹ (root mean square). So small a cell describes the lowest band poorly, and overstates a localised mode's participation ratio.", "columns": ["per cent of the modes", "their mean diffusivity in mm²/s", "per cent of the conductivity at 300 K", "their mean participation ratio at Γ", "per cent of the infrared intensity at Γ, by the Born charges of every cell"], "by_wavenumber_per_cm": {"0 to 50": [1.9, 0.793, 6.4, 0.15, 0.2], "50 to 100": [9.3, 0.455, 18.1, 0.29, 1.3], "100 to 150": [12.2, 0.394, 20.4, 0.34, 2.5], "150 to 200": [10.2, 0.359, 15.1, 0.39, 4.4], "200 to 250": [8.7, 0.295, 10.2, 0.39, 5.4], "250 to 300": [7.8, 0.221, 6.5, 0.38, 6.3], "300 to 350": [6.4, 0.177, 4.1, 0.31, 7.6], "350 to 400": [5.5, 0.176, 3.2, 0.23, 10.0], "400 to 450": [5.1, 0.2, 3.2, 0.21, 14.7], "450 to 500": [5.6, 0.209, 3.4, 0.21, 13.0], "500 to 550": [6.0, 0.198, 3.2, 0.22, 10.2], "550 to 600": [5.8, 0.181, 2.5, 0.2, 8.3], "600 to 650": [4.9, 0.16, 1.7, 0.16, 6.1], "650 to 700": [4.8, 0.136, 1.3, 0.13, 5.1], "700 to 750": [3.5, 0.099, 0.6, 0.1, 3.3], "750 to 800": [2.0, 0.04, 0.1, 0.05, 1.3], "800 to 850": [0.3, 0.011, 0.0, 0.02, 0.3]}}, "dielectric_response": {"method": "Perturbation theory in r²SCAN+rVV10 by our DFT code, on a shifted 2×2×2 mesh, with the ions' part from the harmonic modes at Γ. One soft mode can dominate that part in a cell, so these are medians over every cell.", "known_error": "These weren't themselves checked against measurements. In 356 oxide cells both constants were a median 2% above those of a method in VASP, whose static constant erred by about 25% against measured oxides. That one was 1.6 to 1.8 times too high for five of nine films with much La or Zr, and only 0.4 to 0.6 of the four highest measured constants, those of Nb₂O₅, SrTa₂O₆, LaLuO₃ and a bismuth borate.", "electronic_dielectric_constant": 4.04, "static_dielectric_constant": 14.0, "mean_born_charges_e": {"Ga": 2.91, "In": 3.22, "O": -2.05, "Zn": 2.14}}, "run_times": ["r²SCAN+rVV10 relaxation, perturbation theory with a field and Allen–Feldman sums in our DFT code, 6 runs (97 to 99 atoms): 610 to 822 s each on 16 vCPUs (AMD EPYC)."]}